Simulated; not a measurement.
{"formula": "TmMgSn", "space_group": "I4/mmm", "property": "optical response and colour of a metal", "method": {"name": "r²SCAN", "program": "our DFT code", "known_error": "In our tests on 21 metals, its reflectance near 633 nm missed the measured one by 4 percentage points in the median, but by 19 to 28 in copper, TiN and AuAl₂, and in an earlier test by 38 in VN."}, "notes": ["The spectrum is that of independent particles, without local fields or spin–orbit coupling. The free electrons' damping isn't calculated, but taken as 0.1 eV. The transitions between bands are smeared by 0.1 eV, and their lifetimes, which would smooth peaks and dips, are left out.", "A reflectance is a flat surface's at normal incidence, and the colour is that of its mirror reflection in daylight. They and ε are means over polarisations. The film is free-standing and has that mean ε, and the sunlight is AM1.5G. The sphere is far smaller than the wavelength, and a value for a range is a mean over photon energy. The dip is the lowest clear local minimum from 390 to 750 nm, and its place is only rough.", "The 4f electrons of Tm are held in the core, so every transition from or to them is missing.", "The lowest plasmon is taken as the first energy at which ε₁ rises through zero with an ε₂ under 2, or under 5 if that zero is sharp. The strongest peak of energy loss can lie far higher. Over 8 eV ε₁ often grazes zero, so the plasmon can be many eV wide, and another zero could have counted. Its energy hasn't been tested against measurement.", "The remaining notes are on the crystal's structure and ground state.", "Tm is calculated as trivalent, with its 4f electrons held in the core, so their moment and levels are left out. Its PAW file is pslibrary's, regenerated with an added f projector that was set by agreement with VASP.", "The ground state's values with spin–orbit coupling are our DFT code's without it, plus the changes that VASP finds in r²SCAN, since our DFT code can't add it with our PAW files that hold 4f electrons in the core."], "caution": "The crystal's structure or ground state is in some doubt; see the notes after the results.", "values": {"unscreened_plasma_energy_of_free_electrons_eV": 3.24, "least_unscreened_plasma_energy_over_polarisations_eV": 2.25, "polarisation_of_plasmon_and_onset": "across c", "lowest_plasmon_eV": 13.85, "interband_onset_eV": null, "reflectance_percent": {"450 nm": 44, "550 nm": 48, "633 nm": 44, "650 nm": 43}, "permittivity_at_633_nm": {"ε1": 7.1, "ε2": 15}, "dip_in_reflectance": {"wavelength_nm": 660, "reflectance_percent": 43}, "interband_ε2": {"0.5 eV": 29, "0.75 eV": 26, "1 eV": 24, "1.25 eV": 20, "1.5 eV": 18, "2 eV": 16, "3 eV": 14, "5 eV": 7.9}, "colour_CIELAB": {"L*": 74, "a*": -4, "b*": 2, "C*": 4}, "sunlight_absorbed_by_an_opaque_piece_percent": 50, "daylight_through_a_10_nm_film_percent": 26, "width_of_hyperbolic_range_eV": 0.0, "absorption_of_a_small_sphere_in_water_um2_per_um3": {"400 to 700 nm": 14, "700 to 1350 nm": 6.8}, "mean_interband_ε2_from_800_to_2500_nm": 23}, "structure": {"cell": {"a": 4.341, "c": 15.713}, "sites": [["Tm", "4e", 0, 0, 0.1667], ["Mg", "4c", 0, 0.5, 0], ["Sn", "4e", 0, 0, 0.3627]], "relaxed_in": "r²SCAN", "starting_structure": "a calculated one from the Materials Project"}, "ground_state": {"method": "r²SCAN", "program": "our DFT code", "energy_above_hull_meV_per_atom": 0, "magnetic_order_without_4f_moments": "none"}, "notes_on_the_results": {"notes": ["The free electrons' plasma energy is 3.24 eV (3.6 across c and 2.2 along c). The plasmon is given for light polarised across c, where the crystal conducts best. That polarisation's ε₁ first rises through zero at 1.48 eV, but with an ε₂ of 13 that is too damped to count as a plasmon. The lowest zero that is sharp, or has little loss, is the plasmon at 13.85 eV.", "Up to 8 eV, the mean ε₂ of the transitions between bands has a local peak of 18 at 2.2 eV. For light polarised across c, the ε₂ of the transitions between bands is already over 1 at 0.3 eV, the lowest energy that is looked at, so no onset is given. A clear window, in which it stays under 1 just above the plasmon, is looked for only where the plasmon lies under 5 eV.", "At 633 nm, depending on the polarisation, it reflects 41% across c and 50% along c, a contrast of 8 points by the unrounded values.", "The absorption of a small sphere of it in water has no strong, clear peak between 0.5 and 5 eV, but rises to 63 μm² per μm³ by 5 eV. The sphere's plasmon needs ε₁ near −3.5 and a small ε₂.", "From 0.40 eV to 1.48 eV, ε₁ is negative for one polarisation and positive for another, and that is the widest of several such stretches. But to count as hyperbolic it has to be larger in size than ε₂ in both, and no such range is 0.05 eV wide. Within that stretch it comes nearest at 0.55 eV, where ε is −13 + 41i across c and 7.3 + 24i along c.", "The remaining notes are on the crystal's structure and ground state.", "Learned potentials relaxed some other structures of this formula and put them higher, and DFT didn't calculate them, so one may still be lower."]}, "run_times": {"this_property": ["Our DFT code, r²SCAN single point with independent-particle optics (6 atoms, 400 k-points, 52 empty bands): 6.2 min on 4 vCPUs (AMD EPYC)."]}}